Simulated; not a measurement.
{"formula": "NbPt8Ga2", "space_group": "C2/m", "property": "optical response and colour of a metal", "method": {"name": "r²SCAN", "program": "dft", "known_error": "In our tests on 21 metals, its reflectance near 633 nm missed the measured one by 4 percentage points in the median, but by 19 to 28 in copper, TiN and AuAl₂, and in an earlier test by 38 in VN."}, "notes": ["The spectrum is that of independent particles, without local fields or spin–orbit coupling. The free electrons' damping isn't calculated, but taken as 0.1 eV. The transitions between bands are smeared by 0.1 eV, and their lifetimes, which would smooth peaks and dips, are left out.", "A reflectance is a flat surface's at normal incidence, and the colour is that of its mirror reflection in daylight. They and ε are means over polarisations. The film is free-standing and has that mean ε, and the sunlight is AM1.5G. The sphere is far smaller than the wavelength, and a value for a range is a mean over photon energy.", "The lowest plasmon is taken as the first energy at which ε₁ rises through zero with an ε₂ under 2, or under 5 if that zero is sharp."], "structure": {"cell": {"a": 14.106, "b": 4.017, "c": 6.379, "beta": 111.11}, "sites": [["Nb", "2a", 0, 0, 0], ["Pt", "4i", 0.1081, 0, 0.458], ["Pt", "4i", 0.1788, 0, 0.9321], ["Pt", "4i", 0.3552, 0, 0.8013], ["Pt", "4i", 0.4601, 0, 0.2718], ["Ga", "4i", 0.2874, 0, 0.347]], "relaxed_in": "r²SCAN", "starting_structure": "a calculated one from the Alexandria database"}, "values": {"unscreened_plasma_energy_of_free_electrons_eV": 3.05, "least_unscreened_plasma_energy_over_polarisations_eV": 2.81, "polarisation_of_plasmon_and_onset": "in the direction in which the crystal conducts best", "lowest_plasmon_eV": null, "interband_onset_eV": null, "reflectance_percent": {"450 nm": 60, "550 nm": 60, "633 nm": 59, "650 nm": 59}, "permittivity_at_633_nm": {"ε1": 7.3, "ε2": 34}, "interband_ε2": {"0.5 eV": 85, "0.75 eV": 45, "1 eV": 36, "1.25 eV": 32, "1.5 eV": 31, "2 eV": 33, "3 eV": 19, "5 eV": 7.7}, "colour_CIELAB": {"L*": 82, "a*": -1, "b*": 0, "C*": 1}, "sunlight_absorbed_by_an_opaque_piece_percent": 40, "daylight_through_a_10_nm_film_percent": 13, "width_of_hyperbolic_range_eV": 0.0, "absorption_of_a_small_sphere_in_water_um2_per_um3": {"400 to 700 nm": 9.9, "700 to 1350 nm": 3.8}, "mean_interband_ε2_from_800_to_2500_nm": 42}, "ground_state": {"method": "r²SCAN", "program": "dft", "energy_above_hull_meV_per_atom": 69, "magnetic_order": "none"}, "notes_on_the_results": {"notes": ["The free electrons' plasma energy is 3.05 eV (3.2 at 8° from c, 3.1 along b and 2.8 nearly perpendicular to the bc plane). The plasmon is given for light polarised in the direction in which the crystal conducts best. That polarisation's ε₁ first rises through zero at 1.01 eV, but with an ε₂ of 33 that is too damped to count as a plasmon. That polarisation has no plasmon up to 24 eV.", "For light polarised in the direction in which the crystal conducts best, the ε₂ of the transitions between bands is already over 1 at 0.3 eV, the lowest energy that is looked at, so no onset is given.", "At 633 nm, depending on the polarisation, the reflectance runs from 57 to 60%, a contrast of 3 points.", "The absorption of a small sphere of it in water has no strong, clear peak between 0.5 and 5 eV, but rises to 66 μm² per μm³ by 5 eV. The sphere's plasmon needs ε₁ near −3.5 and a small ε₂.", "From 5.77 eV to 6.47 eV, ε₁ is negative for one polarisation and positive for another, and that is the widest of several such stretches. But to count as hyperbolic it has to be larger in size than ε₂ in both, and no such range is 0.05 eV wide. Within that stretch it comes nearest at 5.96 eV, where ε is −0.87 + 7.4i at 7° from a and 0.28 + 6.7i along b."]}, "run_times": {"this_property": ["r²SCAN single point with independent-particle optics (11 atoms, 384 k-points, 190 bands, k·p interpolation between the k-points): 69 s on 16 vCPUs (AMD EPYC)."]}}